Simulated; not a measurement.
{"formula": "La3Ga5HfO14", "space_group": "P321", "property": "piezoelectric response", "method": {"name": "r²SCAN, from the Berry phases and stresses of strained cells, the Born charges and the vibrations at Γ, at 0 K", "program": "dft", "known_error": "In our tests of r²SCAN on three crystals like wurtzite, d₃₃ was 2 to 20% from the measured one, and a soft crystal's coefficients, or those whose electrons' and atoms' parts largely cancel, can be much further off."}, "notes": ["The coefficients are the independent ones of one domain, in Voigt's notation, with x along a and y in the plane of a and b. e is for a held strain, and d for a free crystal. Both change sign in the inverted crystal.", "The values leave out spin–orbit coupling.", "The remaining notes are on the crystal's structure and ground state.", "The gap in r²SCAN is typically 20 to 30% too narrow, by our tests."], "structure": {"cell": {"a": 8.297, "c": 5.16}, "sites": [["La", "3e", 0.4264, 0, 0], ["Ga", "2d", "1/3", "2/3", 0.469], ["Ga", "3f", 0.7536, 0, 0.5], ["Hf", "1a", 0, 0, 0], ["O", "2d", "1/3", "2/3", 0.8185], ["O", "6g", 0.0829, 0.2281, 0.7568], ["O", "6g", 0.1469, 0.6879, 0.3034]], "relaxed_in": "r²SCAN", "starting_structure": "a calculated one from the Materials Project"}, "values": {"largest_longitudinal_e_C_per_m2": 0.24, "largest_longitudinal_d_pC_per_N": 2.5, "largest_shear_d_pC_per_N": 5.7, "size_of_hydrostatic_d_pC_per_N": 0.0, "largest_longitudinal_g_mV_m_per_N": 15.1, "largest_thickness_coupling_k2_percent": 0.2, "largest_shear_thickness_coupling_k2_percent": 0.9, "largest_clamped_film_e31f_C_per_m2": 0.5, "largest_harvesting_figure_GPa": 1.5, "e_C_per_m2": {"e11": -0.24, "e14": 0.22}, "d_pC_per_N": {"d11": -2.5, "d14": 3.7}, "elastic_constants_GPa": {"C11": 185, "C12": 102, "C13": 101, "C33": 257, "C44": 50.7, "C14": -7.5}}, "ground_state": {"method": "r²SCAN", "program": "dft", "energy_above_hull_meV_per_atom": 2, "magnetic_order": "none"}, "notes_on_the_results": {"notes": ["The longitudinal e is largest in size along a, at −0.24 C/m². Of that, +0.20 comes from the electrons with the atoms held, and −0.44 from the atoms' shifts.", "A plate's most nearly longitudinal thickness vibration has a coupling k² of up to 0.2%, with the plate's normal along a. Along it, the stiffness against stretching is 185 GPa. A shear thickness vibration's k² is up to 0.9%, with the normal along (x, y, z) = (0.00, −0.99, 0.15). Its motion is along (x, y, z) = (1.00, 0.00, 0.00), with an e of 0.27 C/m² in size and a stiffness at zero field of 43.8 GPa.", "In a film that its substrate holds in the plane, the transverse coefficient e₃₁,f, which is the charge on its faces for a stretch in the plane, is up to 0.50 C/m² in size, with the film's normal along a. With that normal, e₃₁,f is +0.50 C/m² for a stretch along (x, y, z) = (0.00, 0.86, 0.51), against 0.00 for one across that. Of the +0.50, −0.23 comes from the electrons with the atoms held, and +0.73 from the atoms' shifts, to which the vibration at 118 cm⁻¹ (47% Ga, 31% La and 21% O, by kinetic energy) gives +0.40. The harvesting figure e₃₁,f²/ε is up to 1.5 GPa, with the normal along a.", "In size, the largest longitudinal d is 2.5 pC/N, along a. The largest voltage coefficient g of a plate with electrodes on its faces, which is d over the free crystal's permittivity, both along its normal, is 15.1 mV m/N, along a. The largest shear coefficient of any cut is 5.7 pC/N in size, with the field along (x, y, z) = (0.00, −0.95, 0.31), and the shear in a plane that contains the field. The crystal isn't polar, so an equal pressure on all sides gives no polarisation."]}, "run_times": {"this_property": ["r²SCAN DFPT Γ-point phonons, permittivity and Born charges with their ground state (23 atoms, 36 k-points, further k-points of its own for the field's response): 2.9 min on 4 vCPUs (AMD EPYC 9R45).", "r²SCAN single point with Berry-phase polarisation, 5 runs (23 atoms, 45 k-points): 27 to 43 s each on 4 vCPUs (Intel Xeon), summing to 3.2 min.", "Together these used 24 vCPU-minutes."]}}